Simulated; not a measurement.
{"formula": "SnSbBS4", "space_group": "P2_1", "property": "refractive index and optical absorption", "method": {"name": "r²SCAN+rVV10 by independent particles, moved to HSE06's gap, without excitons, local fields, phonons or spin–orbit coupling", "program": "dft", "known_error": "In our tests on 54 crystals with direct gaps over 1.2 eV, it missed the refractive index measured below the gap by 3% on average, while Abbe numbers were about a quarter too high, and absorption near the edge was often only half the measured."}, "notes": ["Local fields would lower the index and the absorption most for light polarised perpendicular to its chains. If p, d or f levels of Sb form a band edge, spin–orbit coupling mixes them, which can brighten a weak or forbidden transition, though not one that parity forbids, and can shrink the spread between polarisations.", "The onsets share the error of HSE06's gap. In our tests on 150 semiconductors to which it gave 1 to 4 eV, HSE06 missed the measured gap by 0.3 eV on average, and was up to about 1 eV too narrow in ionic ones.", "Coordinates of k are in the reciprocal axes of the conventional cell.", "The remaining notes are on the crystal's structure and ground state.", "The gap in r²SCAN+rVV10 is typically 20 to 30% too narrow, by our tests."], "structure": {"cell": {"a": 5.976, "b": 6.22, "c": 9.264, "beta": 108.03}, "sites": [["Sn", "2a", 0.2311, 0, 0.4376], ["Sb", "2a", 0.1975, 0.9277, 0.8389], ["B", "2a", 0.3386, 0.4254, 0.8007], ["S", "2a", 0.0586, 0.4209, 0.8367], ["S", "2a", 0.0884, 0.411, 0.4205], ["S", "2a", 0.4872, 0.1786, 0.7814], ["S", "2a", 0.4945, 0.6712, 0.7931]], "relaxed_in": "r²SCAN+rVV10", "starting_structure": "a guess, made by putting other elements into another crystal's structure, and relaxing or resizing it with learned potentials"}, "values": {"refractive_index_at_long_wavelengths": 2.76, "electronic_permittivity": 7.62, "refractive_index_at_589_nm": 3.06, "refractive_index_at_589_nm_by_polarisation": {"perpendicular to the ab plane": 2.82, "along a": 2.99, "along b": 3.36}, "birefringence_at_long_wavelengths": 0.369, "birefringence_at_589_nm": 0.545, "abbe_number": null, "onset_of_direct_absorption_at_1_per_μm_eV": 2.6, "onset_above_band_gap_eV": 0.4, "onset_of_direct_absorption_at_10_per_μm_eV": 2.93, "direct_absorption_at_589_nm_per_μm": 0, "efficiency_of_an_ideal_solar_cell_0.5_μm_thick_by_direct_absorption_percent": 9.0}, "ground_state": {"method": "r²SCAN+rVV10", "program": "dft", "energy_above_hull_meV_per_atom": 0, "magnetic_order": "none"}, "notes_on_the_results": {"notes": ["Every transition is moved up by 0.42 eV, which makes the least direct gap 2.39 eV, as in HSE06. The band gap in HSE06 is 2.20 eV, and without phonons nothing is absorbed between the two.", "The transition across r²SCAN+rVV10's least direct gap, at a point near k = (0.42, 0, −0.33), is weak: its Kane energy 2|p|²/m is 0.01 eV, as a mean over polarisations. The first transition at that point whose mean Kane energy is 1 eV or more lies 1.25 eV higher.", "Some polarisation reaches 1 per μm at 2.55 eV, and at 2.81 eV all of them do, a spread of 0.26 eV. The first polarisation lies at 10° from a and the last at 53° from c, 66° apart.", "Up to 9 eV, the mean ε₂, smoothed, has a peak of 11 at 4.5 eV.", "The mean index rises by 0.3632 from 656 to 486 nm, for an Abbe number of 5.7, which doesn't count, since the crystal absorbs at or near those wavelengths.", "Sunlight (AM1.5G) offers 10.5 mA/cm² above the band gap of 2.20 eV, of which a film 500 nm thick on a mirror, with no reflection at its front, absorbs 5.2 by direct transitions. With only the radiative loss of a perfect absorber with that gap, a film's efficiency would be 9.0%."]}, "run_times": {"this_property": ["HSE06 single point with band energies (14 atoms, 30 k-points, bands at 11 k-points): 47 s on 16 vCPUs (AMD EPYC).", "r²SCAN+rVV10 single point with independent-particle optics, 2 runs (14 atoms, 60 k-points): 36 s (1 k-point for the optics, 25 empty bands) and 10 min (61 empty bands) on 4 vCPUs (AMD EPYC).", "Together these used 55 vCPU-minutes."]}}